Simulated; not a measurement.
{"formula": "C7H12O4", "space_group": "P-1", "property": "band gap", "method": {"name": "HSE06, without phonons or spin–orbit coupling, but for the values that name the coupling", "program": "dft", "known_error": "In our tests on crystals of molecules or rare-gas atoms, HSE06's gap was 2 to 4.6 eV narrower than our G₀W₀'s and 3.8 narrower than one measured band gap, though 0.3 above one edge of absorption."}, "notes": ["HSE06's band edges were sought on its k-mesh, at points where the ground state's bands lie at or near their edges, and where its own levels pointed to a narrower gap. So a place that symmetry doesn't fix is usually taken from those bands, and is only rough.", "Coordinates of k are in the reciprocal axes of the conventional cell."], "values": {"band_gap_eV": 5.58, "gap_type": "indirect", "valence_top_at": "near k = (0.1, 0.41, 0.32)", "conduction_bottom_at": "near k = (0.42, 0.01, 0.23)", "least_direct_gap_eV": 5.65, "least_direct_gap_at": "near k = (0.32, 0.11, 0.32)", "band_gap_with_spin_orbit_eV": 5.58}, "structure": {"cell": {"a": 6.72, "b": 6.7, "c": 8.303, "alpha": 82.55, "beta": 84.46, "gamma": 79.72}, "sites": [["C", "2i", -0.0095, 0.2193, 0.2284], ["C", "2i", 0.0286, 0.373, 0.3367], ["C", "2i", 0.1526, 0.9154, 0.6827], ["C", "2i", 0.1665, 0.5181, 0.2483], ["C", "2i", 0.1903, 0.0968, 0.1631], ["C", "2i", 0.3279, 0.2413, 0.0722], ["C", "2i", 0.3571, 0.4009, 0.1748], ["H", "2i", 0.0907, 0.6997, 0.8762], ["H", "2i", 0.1009, 0.2898, 0.4437], ["H", "2i", 0.1143, 0.5387, 0.6201], ["H", "2i", 0.0877, 0.6139, 0.1484], ["H", "2i", 0.1618, 0.9931, 0.0802], ["H", "2i", 0.2021, 0.62, 0.3298], ["H", "2i", 0.2836, 0.1439, 0.6996], ["H", "2i", 0.2667, 0.0057, 0.2652], ["H", "2i", 0.2555, 0.3217, 0.9637], ["H", "2i", 0.4526, 0.3911, 0.6689], ["H", "2i", 0.4623, 0.7707, 0.4542], ["H", "2i", 0.4761, 0.1597, 0.032], ["O", "2i", 0.1858, 0.0586, 0.7666], ["O", "2i", 0.2323, 0.8931, 0.5459], ["O", "2i", 0.4146, 0.2923, 0.6046], ["O", "2i", 0.4739, 0.5695, 0.802]], "relaxed_in": "r²SCAN+rVV10", "starting_structure": "a measured one from the Crystallography Open Database"}, "ground_state": {"method": "r²SCAN+rVV10", "program": "dft", "energy_above_hull_meV_per_atom": 111, "band_gap_eV": 4.23, "magnetic_order": "none"}, "notes_on_the_results": {"notes": ["Spin–orbit coupling doesn't change the gap in r²SCAN on this structure, and so is taken not to change HSE06's.", "The remaining notes are on the crystal's structure and ground state.", "Its volume ends 10% smaller and its cell's b ends 7% shorter than in the measured structure from which it began. The calculation leaves out thermal and zero-point expansion."]}, "run_times": {"this_property": ["HSE06 single point with band energies (46 atoms, 18 k-points, bands at 9 k-points): 55 s on 16 vCPUs (Intel Xeon).", "r²SCAN single point, 2 runs (46 atoms): 7 s (32 k-points) and 18 s (120 k-points) on 16 vCPUs (Intel Xeon).", "r²SCAN single point with band energies, 2 runs (46 atoms, 32 k-points): 15 s (bands at 61 k-points) and 22 s (bands at 104 k-points) on 16 vCPUs (Intel Xeon).", "r²SCAN+SOC single point with band energies (46 atoms, 32 k-points, with a search for the band edges over many further k-points): 35 s on 16 vCPUs (Intel Xeon).", "Together these used 41 vCPU-minutes.", "Of these, the runs added for a study of the band edges with spin–orbit coupling (methods run: r²SCAN, r²SCAN+SOC) used 26 vCPU-minutes.", "A calculation may also rest on runs that weren't added for it."]}}